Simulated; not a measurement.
{"formula": "Fe2B", "space_group": "I4/mcm", "property": "dilute substitutional solute", "of": {"solute": "Y", "on_the_site_of": "Fe"}, "method": {"name": "r²SCAN supercell, relaxed in a fixed cell and corrected for its strain", "program": "dft", "known_error": "In pure non-magnetic metals, plain r²SCAN missed 22 measured heats of solution by 0.13 eV on average and up to 0.5, 32 changes of volume by 0.6 Å³ and up to 3.8, with transition metals' the worst, and 18 bindings with a vacancy by 0.07 eV and up to 0.2, and all three heats at saturation were 0.3 to 0.7 eV too high; no compound was checked; no magnet was checked in this functional."}, "notes": ["One atom of Y took the place of one of Fe in a ferromagnetic supercell of 96 atoms that repeats every 10.2 Å, and the atoms were relaxed in the fixed cell.", "No site between the atoms was calculated. Each relaxation kept its starting symmetry, so a lower form with less would have been missed. Zero-point motion and the entropy of vibrations are left out.", "The remaining notes are on the crystal's structure and ground state.", "r²SCAN can give a metal moments that are too large, or that the real one lacks, and can choose the wrong order."], "caution": "The crystal's structure or ground state is in some doubt; see the notes after the results.", "structure": {"cell": {"a": 5.09, "c": 4.238}, "sites": [["Fe", "8h", 0.1675, 0.6675, 0], ["B", "4a", 0, 0, 0.25]], "relaxed_in": "r²SCAN", "starting_structure": "a measured one from the Crystallography Open Database"}, "values": {"replaces": "Fe", "heat_of_solution_from_its_element_eV": 3.32, "chemical_potential_of_the_replaced_atom_for_that_heat_from_its_element_eV": -0.19, "heat_of_solution_at_saturation_eV": 4.11, "change_of_volume_Å3_per_solute_atom": 14.1, "solute_moment_μB": -0.1}, "ground_state": {"method": "r²SCAN", "program": "dft", "energy_above_hull_meV_per_atom": 0, "magnetic_order": "ferromagnetic"}, "notes_on_the_results": {"notes": ["Its heat of solution on Fe is 3.32 eV, counted from hcp Y (space group P6_3/mmc, ferromagnetic in r²SCAN, unlike the real metal; the moments lower it by about 40 meV per atom). That is for the growth of the host that favours the solute most, with a chemical potential, counted from the element at 0 K, of −0.19 eV for Fe, in equilibrium with solid Fe₃B₂ from OQMD. At saturation the heat on Fe is 4.11 eV, with chemical potentials, counted from the elements at 0 K, of −0.60 eV for Y and 0.00 eV for Fe, in equilibrium with elemental Fe and solid YFeB₄ from the Materials Project. The higher that is, the less dissolves there. The other elements' sites weren't calculated, and may be cheaper.", "Relaxing moves the nearest atoms: 4 B by 0.25 Å outwards on average; 3 Fe by 0.10 to 0.21 Å outwards. By the cell's stress and the host's bulk modulus, each atom of Y would swell the crystal by 14.1 Å³, or 154% of a mean atom's volume. For the fixed cell's strain, 0.11 eV has been taken off its energy there. For so large a misfit, larger cells changed the heats by up to 0.2 eV in our tests. The Y has a moment of 0.15 μB, against the host's. It changes the crystal's net moment by −4.83 μB.", "The remaining notes are on the crystal's structure and ground state.", "Learned potentials relaxed some other structures of this formula and put them higher, and DFT didn't calculate them, so one may still be lower."]}, "run_times": {"this_property": ["Choice of a supercell: 2 s on 16 vCPUs (Intel Xeon).", "r²SCAN single point, 4 runs (spin-polarised): from 48 s (6 atoms, 3,200 k-points) to 11 min (96 atoms, 200 k-points) on 16 vCPUs, summing to 14 min.", "r²SCAN relaxation in a fixed cell, 2 runs (96 atoms, 16 k-points, spin-polarised): 2.4 min (5 steps) and 3.3 min (6 steps) on 16 vCPUs (AMD EPYC).", "Together these used 5.1 vCPU-hours.", "Its runs, timed or not, include those on the perfect crystal, but not any shared ones behind its elements' energies and its competing phases."]}}